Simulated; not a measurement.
{"formula": "Sc2Te3", "space_group": "C2/m", "property": "spin–orbit splittings at the band edges", "method": {"name": "r²SCAN with spin–orbit coupling", "program": "dft", "known_error": "In our tests on 11 semiconductors with no atom heavier than tellurium, r²SCAN's split-off energies were typically 5% under the measured ones (in Carrier and Wei, arXiv:cond-mat/0403409), while its gaps are usually too narrow, and its spin splittings have had only one test against measurement (Sakano et al., arXiv:1205.3005)."}, "notes": ["The bands, and so the gap, were made self-consistent with spin–orbit coupling, with no atom moved.", "The remaining notes are on the crystal's structure and ground state.", "With spin–orbit coupling a gap in r²SCAN+rVV10 is usually too narrow, so it needn't be nearer the real one than the gap without."], "caution": "The crystal's structure or ground state is in some doubt; see the notes after the results.", "values": {"r²SCAN_gap_without_the_coupling_eV": 0.22, "r²SCAN_gap_with_the_coupling_eV": 0.0}, "structure": {"cell": {"a": 7.126, "b": 12.337, "c": 7.16, "beta": 109.52}, "sites": [["Sc", "2a", 0, 0, 0], ["Sc", "2d", 0, 0.5, 0.5], ["Sc", "4g", 0, 0.3355, 0], ["Te", "4i", 0.2483, 0, 0.7453], ["Te", "8j", 0.2491, 0.3336, 0.7496]], "relaxed_in": "r²SCAN+rVV10", "starting_structure": "a calculated one from the Alexandria database"}, "ground_state": {"method": "r²SCAN+rVV10", "program": "dft", "energy_above_hull_meV_per_atom": 0, "magnetic_order": "none"}, "notes_on_the_results": {"notes": ["With the coupling any gap is under 0.05 eV in this functional, so there are no band edges to tell of.", "HSE06 with the coupling keeps a gap, of 0.22 eV.", "The remaining notes are on the crystal's structure and ground state.", "In r²SCAN+rVV10, a gap as narrow as this crystal's is often half the real one, or less."]}, "run_times": {"this_property": ["r²SCAN single point, 2 runs (10 atoms): 9 s (32 k-points) and 17 s (135 k-points) on 4 vCPUs (AMD EPYC).", "r²SCAN single point with band energies (10 atoms, 84 k-points, bands at 151 k-points): 14 s on 16 vCPUs (AMD EPYC).", "r²SCAN single point with band energies (10 atoms, 84 k-points, bands at 18 k-points): 16 s on 4 vCPUs (AMD EPYC).", "r²SCAN+SOC single point with band energies (10 atoms, 60 k-points, with a search for the band edges over many further k-points): 21 s on 16 vCPUs (AMD EPYC).", "Together these used 12 vCPU-minutes."]}}